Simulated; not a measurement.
{"formula": "La2OSeF2", "space_group": "R-3m", "property": "surface energy and band edges", "of": {"face": "(0 0 0 1)", "termination": "F, with F at 0.94 Å and La at 1.13 Å beneath it as cut"}, "method": {"name": "r²SCAN on a slab, with HSE06 for the band edges that are marked so", "program": "dft", "known_error": "In our tests on ten faces, ionisation energies were on average 0.4 eV off in HSE06 and 0.8 in r²SCAN, and up to 1.1 and 1.7 too low (MgO), and seven faces' affinities 0.3 and 0.4 eV off on average, and up to 0.9 and 1.2; the surface energy is untested."}, "notes": ["The cut breaks 13.4 La–F (2.44 Å) bonds per nm², for the two new faces together.", "The slab is bare and stoichiometric. A learned potential (PET-OMat) chose its cut and starting positions, from which r²SCAN relaxed it, with its middle held. A reconstruction may have been missed.", "The remaining notes are on the crystal's structure and ground state.", "The gap in r²SCAN is typically 20 to 30% too narrow, by our tests."], "caution": "The crystal's structure or ground state is in some doubt; see the notes after the results.", "structure": {"cell": {"a": 4.154, "c": 44.643}, "sites": [["La", "6c", 0, 0, 0.1332], ["La", "6c", 0, 0, 0.2934], ["O", "6c", 0, 0, 0.1862], ["Se", "6c", 0, 0, 0.4207], ["F", "6c", 0, 0, 0.0358], ["F", "6c", 0, 0, 0.348]], "relaxed_in": "r²SCAN", "starting_structure": "a calculated one from the Open Quantum Materials Database", "slab": {"atoms": 24, "thickness_A": 29.8, "surface_cell": {"a": 4.15, "b": 4.15, "gamma": 120.0}}}, "values": {"surface_energy_J_per_m2": 0.66, "ionisation_energy_eV": 5.1, "electron_affinity_eV": 2.03, "ionisation_energy_hse06_eV": 5.41, "electron_affinity_hse06_eV": 1.65, "gap_at_face_eV": 3.07, "tensile_surface_stress_averaged_over_directions_N_per_m": 2.3, "outer_atoms_move_out_from_slab_middle_A": {"F": -0.07}}, "ground_state": {"method": "r²SCAN", "program": "dft", "energy_above_hull_meV_per_atom": 16, "magnetic_order": "none"}, "notes_on_the_results": {"notes": ["The remaining notes are on the crystal's structure and ground state.", "The crystal lies 16 meV per atom above another structure of this formula, one from OQMD in space group P6_3/m."]}, "run_times": {"this_property": ["The learned potential PET-OMat, first guess at the structure, which DFT may not use (12 atoms): 9 s on 4 vCPUs (AMD EPYC).", "The learned potential PET-OMat, screening and relaxations of candidate slabs, 3 runs (at most 128 atoms): from 30 s (1 face) to 7.8 min (15 faces) on 16 vCPUs (AMD EPYC), summing to 9.5 min.", "r²SCAN relaxation in a fixed cell, 5 runs (cell with vacuum): from 8 s (24 atoms, 16 k-points, 2 steps) to 88 s (60 atoms, 8 k-points, 6 steps) on 16 vCPUs (AMD EPYC), summing to 3.8 min.", "r²SCAN relaxation in a fixed cell (12 atoms, 16 k-points, cell with vacuum, 5 steps): 9 s on 4 vCPUs (AMD EPYC).", "r²SCAN single point, 4 runs (10 k-points, cell with vacuum): from 35 s (48 atoms) to 63 s (60 atoms) on 16 vCPUs (AMD EPYC), summing to 3.2 min.", "r²SCAN single point, 8 runs: from 7 s (12 atoms, 9 k-points, cell with vacuum) to 41 s (36 atoms, 3 k-points, cell with vacuum) on 4 vCPUs (AMD EPYC), summing to 2.6 min.", "r²SCAN single point with band energies, 3 runs (cell with vacuum): from 12 s (24 atoms, 25 k-points, bands at 16 k-points) to 1.9 min (72 atoms, 10 k-points, bands at 24 k-points) on 16 vCPUs (AMD EPYC), summing to 3.9 min.", "r²SCAN single point with band energies, 2 runs (12 atoms, bands at 1 k-point): 5 s (25 k-points) and 5 s (49 k-points) on 4 vCPUs (AMD EPYC).", "HSE06 single point with band energies (12 atoms, 25 k-points, bands at 3 k-points): 19 s on 16 vCPUs (AMD EPYC).", "HSE06 single point, 3 runs (cell with vacuum): from 36 s (12 atoms, 9 k-points) to 45 min (48 atoms, 3 k-points) on 16 vCPUs (AMD EPYC), summing to 62 min.", "Together these used 22 vCPU-hours.", "These runs were for 3 cuts of its faces together."]}}